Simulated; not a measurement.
{"formula": "BaSrCa2Rh", "space_group": "P4/mmm", "property": "Bader charges", "method": {"name": "r²SCAN, with Bader's analysis of the density", "program": "our DFT code", "known_error": "In our tests on over 100 crystals, our DFT code's and VASP's mean charges of an element differed by 0.01 e in the median, and by about 0.3 e at most, in perchlorates, where our DFT code's match a calculation with all the electrons."}, "notes": ["A Bader charge is not an oxidation state: in a salt it's usually smaller, and in an alloy it also counts how the atoms share the space.", "Our own script averages the atoms' charges, and gives any maximum of the density on a bond between two like atoms of a non-metal or metalloid to those atoms.", "Electrons between the atoms, as in an electride, count as an atom's unless the density has a maximum there."], "caution": "The crystal's structure or ground state is in some doubt; see the notes after the results.", "structure": {"cell": {"a": 5.757, "c": 6.009}, "sites": [["Ba", "1a", 0, 0, 0], ["Sr", "1c", 0.5, 0.5, 0], ["Ca", "2e", 0, 0.5, 0.5], ["Rh", "1b", 0, 0, 0.5]], "relaxed_in": "r²SCAN", "starting_structure": "a calculated one from the Alexandria database"}, "values": {"mean_charges_e": {"Ba": 0.79, "Sr": 0.09, "Ca": 0.99, "Rh": -2.86}, "mean_basin_volumes_Å3": {"Ba": 36.2, "Sr": 53.1, "Ca": 24.6, "Rh": 60.6}}, "ground_state": {"method": "r²SCAN", "program": "our DFT code", "energy_above_hull_meV_per_atom": 78, "magnetic_order": "ferromagnetic", "kind_of_order_is_decided_in_this_method": false}, "notes_on_the_results": {"notes": ["The remaining notes are on the crystal's structure and ground state.", "The magnetic order is undecided, since no order with opposed spins was tried. DFT often gives a metal weak moments that the real one lacks, so this one's may not be real."]}, "run_times": {"this_property": ["Our DFT code, r²SCAN single point with Bader charges (5 atoms, 432 k-points, spin-polarised): 1.8 min on 4 vCPUs (Intel Xeon)."]}}